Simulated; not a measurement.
{"formula": "Rb4NpO5", "space_group": "I4", "property": "magnetic ground state among collinear orders", "method": {"name": "r²SCAN+U (U = 1 eV on Np)", "program": "our DFT code", "known_error": "Our tests don't give its error for the magnetic order of a compound of Np or Pu, and it can choose the wrong order, or give one to a crystal that really has none."}, "notes": ["The moments are spins alone, and a site's is that within a sphere whose radius is about 0.4 of its atom's shortest bond.", "A label such as O2 counts that element's sites, in the structure's order.", "The values with spin–orbit coupling rest on a further run, with no atom moved and the spins started along c. All the others leave it out. A small change in an actinide's spin doesn't show that the coupling matters little.", "The moments on neptunium are the spins alone, without the orbital moment, which opposes the spin and is usually as large or larger. The real moments on neptunium, and their order, may be quite different, or they may vanish.", "With spin–orbit coupling a gap in r²SCAN+U is usually too narrow, so it needn't be nearer the real one than the gap without."], "caution": "Some of these results are doubtful; see the notes after them.", "values": {"magnetic_order": "antiferromagnetic", "kind_of_order_is_decided_in_this_method": true, "net_moment_μB_per_formula_unit": 0.0, "site_moments_μB": {"Np": [1.01, -1.01], "O2": [0.06, -0.06]}, "with_spin_orbit": {"sizes_of_spin_moments_μB": {"Np": 0.92}}, "without_it_on_the_same_k_points": {"sizes_of_spin_moments_μB": {"Np": 1.01}}, "list_of_orders": [{"order": "the ground state's order (spins opposed in all of the Np–Np pairs at 5.48 Å and half at 6.73 Å)", "energy_meV_per_magnetic_atom": -0.7}, {"order": "parallel spins", "energy_meV_per_magnetic_atom": 0}, {"order": "spins opposed in none of the Np–Np pairs at 5.48 Å and half at 6.73 Å", "energy_meV_per_magnetic_atom": 0.0}, {"order": "spins opposed in none of the Np–Np pairs at 5.48 Å and all at 6.73 Å", "energy_meV_per_magnetic_atom": 0.1}]}, "structure": {"cell": {"a": 8.69, "c": 5.479}, "sites": [["Rb", "8c", 0.098, 0.3, 0], ["Np", "2a", 0, 0, 0.4813], ["O", "2a", 0, 0, 0.096], ["O", "8c", 0.0731, 0.218, 0.499]], "relaxed_in": "r²SCAN+U (U = 1 eV on Np)", "starting_structure": "a calculated one from the Alexandria database"}, "ground_state": {"method": "r²SCAN+U", "program": "our DFT code", "energy_above_hull_meV_per_atom": 8}, "repeats": [{"of": "relaxation and ground state", "report": ["It gave no result. It was stopped before it finished."], "run_times": {"this_calculation": ["The learned potential PET-OMat, finite-difference Hessian to precondition DFT's relaxation (20 atoms): 10 s on 4 vCPUs (AMD EPYC).", "VASP, r²SCAN+U relaxation, with its SCF unconverged (20 atoms, 128 k-points, spin-polarised): 5.9 h on 32 vCPUs (AMD EPYC).", "VASP, check of an input that wasn't run, unfinished: 1 s on 32 vCPUs (AMD EPYC).", "VASP, r²SCAN+U relaxation, unfinished (20 atoms, 128 k-points, spin-polarised): 10 h on 32 vCPUs (AMD EPYC).", "Together these used 509 vCPU-hours."]}}], "notes_on_the_results": {"notes": ["By their coarse meshes of k-points, the list's energies can be several meV off.", "The lowest orders that were compared lie within 1 meV per magnetic atom of each other, so in this method the crystal would order only below about 10 K, if at all, unless other pairs of spins couple more strongly.", "Spins are opposed in all of the Np–Np pairs at 5.48 Å and in half at 6.73 Å. The spins form alternating (101) layers, 4.6 Å apart.", "This is the lowest state found from five collinear starts. The list's distances and energies, per Np, are from rougher runs with fewer k-points, on the structure relaxed from parallel spins. With the full k-points, and relaxed only where that promised a gain, this state lies 0.7 meV per Np below parallel spins. Relaxing this order promised next to no gain, so its structure is the one to which the parallel start relaxed. The list leaves out the state without moments, which lies at +908.", "The electrons with a U may settle in several states, and this is the lowest that a search found in this cell."]}}